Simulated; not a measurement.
{"step": "CH3C* → CH3* + C*", "face": "NiSi₂(111)", "about": "Part of a network of reactions for the thermal atomic layer deposition of NiSi2 on itself. The slab was cut from the crystal at rev-vdW-DF2's lattice (a = 5.437 Å), and is 10.9 Å thick, with its lowest 50% of atoms held and Si outermost. In rev-vdW-DF2 it had the lowest surface energy of 18 endings of 9 low-index faces that aren't polar, each in its smallest cell, at chemical potentials midway between those of the film's equilibria with its two neighbouring solids. In rev-vdW-DF2's tests of this slab with Cl, CO and an adatom, a finer k-mesh than the energies' moved an energy of adsorption by up to 0.02 eV (2.5%), a wider cell (where the site was the same) by 0.009 eV (1.1%), and more held layers by 0.01 eV (1.2%), where the percentages are of those energies' mean size.", "method": "Plane-wave PAW DFT in our DFT code. rev-vdW-DF2 made the structures and vibrations, from starts that learned potentials proposed, and r²SCAN+rVV10, optB88-vdW and RPBE are single points on those structures. optB88-vdW is close kin to rev-vdW-DF2, so their agreement shows little, and RPBE has no dispersion, so it binds large fragments too weakly. A star marks what is adsorbed. Each fragment is alone in its cell on a clean face, where a film that grows is crowded and rough. Energies are electronic, with no zero-point energy unless they say so. The slab is Ni36Si72, with its lowest 54 atoms held, in a cell of 1.15 nm² by 27.5 Å, with a dipole correction. Its k-mesh is 2×2 shifted for structures and 3×3 shifted for energies, which are extrapolated from a Gaussian smearing of 0.2 eV. Each energy had a search for lower electronic states. rev-vdW-DF2's also tested for a magnet, and the other methods have spin only where it found one. Wavenumbers are with the slab held still, so by the reduced mass the stretch of a bond to one of its atoms is too low, by up to about half where that atom is much the lighter. Reactants and products are each at their lowest found, and apart, from runs that aren't among those timed here. Atoms count as bonded within 1.22 times the sum of their covalent radii plus 0.1 Å, and hollows of different stacking aren't told apart.", "search": "The learned potential PET-MAD began 18 scans and 40 guesses with the bonds half made, and refined the lowest, which it also tried at 24 other places. Another learned potential climbed from 32 copies of the lowest tops. DFT tried 2 of the lowest paths, and a lower one may exist. Moves between sites and conformers are taken to be faster than the step. One calculator jumped between all these structures, which is the likely cause of any warning on its trajectory's energy.", "known_errors": ["Against 15 barriers of small molecules on Ru, Rh, Ir and NiAl, derived from measurements (three are those of functionals that match molecular beams, one of them RPBE), the mean absolute error was 0.41 eV (46% of the mean size) in rev-vdW-DF2, 0.50 (55%) in r²SCAN+rVV10, 0.35 (39%) in optB88-vdW and 0.16 (18%) in RPBE. On average rev-vdW-DF2 put the 7 from the gas 0.56 eV (77%) too low, the 5 splittings on the surface 0.29 eV (31%) too low and the 3 recombinations 0.28 eV (22%) too high. In rev-vdW-DF2, 29 differences between them of over 0.2 eV (0.87 on average) were 58% off, and 86% had the right sign. So rev-vdW-DF2 missed our pass mark (0.2 eV and 25%, with differences under 50% off and 85% right in sign). RPBE met it. Trends between faces are barely tested. No measured case had a halogen, a precursor or a large ligand, or was on Mo or a silicide.", "A random 162 steps were searched again on PET-MAD alone, about three times as hard and from another seed. In rev-vdW-DF2 its top was over 0.1 eV lower (about 14% of a typical barrier) in 24, and that much higher in 11. Only 10 of the lower ones were converged saddles that lead to the products, and those were at most 0.5 eV lower.", "As a test of the program alone, VASP made r²SCAN+rVV10 single points on the same structures for 1099 steps of smaller fragments without spin. Its barriers differed from our DFT code's by a mean 0.004 eV (0.6% of their mean size), and by at most 0.03."], "outcome": "The top is a saddle that was converged on DFT's forces, with a negative curvature along its mode. DFT relaxations from its two sides gave the structures before and after it. Those could stop at 0.05 eV/Å, so either may be a shelf and no true minimum.", "top_above_the_reactants_eV": {"rev-vdW-DF2": 2.21, "r²SCAN+rVV10": 2.36, "optB88-vdW": 2.21, "RPBE": 2.18, "range": "0.18 eV, 8% of their mean size (0.15 eV without RPBE)"}, "reaction_energy_eV": {"rev-vdW-DF2": 0.42, "r²SCAN+rVV10": 0.47, "optB88-vdW": 0.33, "RPBE": 0.33, "range": "0.14 eV, 36% of their mean size (0.14 eV without RPBE)", "signs": "agree"}, "rates": {"about": "By transition-state theory, at kT/h over the highest in free energy of the top and the two sides, with no tunnelling, diffusion or count of equivalent paths. Where two fragments meet, a constant is per site, and is to be multiplied by both coverages. The adsorbate's atoms vibrate harmonically on a rigid slab, with imaginary modes and those under 50 cm⁻¹ raised to that, which understates the entropy of what is loosely bound.", "°C": [200, 300, 400], "forward": {"rev-vdW-DF2_zero_point_change_to_the_top_eV": -0.11, "rev-vdW-DF2_prefactor_over_the_top_at_300_°C_per_s": "3.8e+13", "log10_rate_constant_per_s": {"rev-vdW-DF2": [-8.9, -4.9, -2.1], "r²SCAN+rVV10": [-10.5, -6.2, -3.2], "optB88-vdW": [-8.9, -4.9, -2.1], "RPBE": [-8.6, -4.6, -1.9], "range": [1.9, 1.6, 1.3], "range_without_RPBE": [1.6, 1.3, 1.1]}}, "backward": {"rev-vdW-DF2_zero_point_change_to_the_top_eV": -0.05, "rev-vdW-DF2_prefactor_over_the_top_at_300_°C_per_s": "1.9e+13", "log10_rate_constant_per_s": {"rev-vdW-DF2": [-5.4, -2.1, 0.3], "r²SCAN+rVV10": [-6.5, -3.0, -0.5], "optB88-vdW": [-6.3, -2.8, -0.4], "RPBE": [-6.0, -2.6, -0.2], "range": [1.1, 0.9, 0.8], "range_without_RPBE": [1.1, 0.9, 0.8]}}}, "in_rev-vdW-DF2": {"apart": {"CH3C*": "C to 1 Ni and 2 Si", "CH3*": "C to 1 Si", "C*": "C to 1 Ni and 3 Si"}, "along_the_path": {"before": {"eV_against_the_top_on_the_structures_mesh": -2.22, "parting_C1–C2_Å": 1.52, "bonded": "C to 1 Ni and 2 Si"}, "top": {"eV_against_the_top_on_the_structures_mesh": 0.0, "parting_C1–C2_Å": 2.08, "bonded": "C to 1 Ni and 2 Si; C to 1 Si"}, "after": {"eV_against_the_top_on_the_structures_mesh": -1.27, "parting_C1–C2_Å": 3.47, "bonded": "C to 1 Ni and 3 Si; C to 1 Si"}}, "at_the_top": {"bonds_to_the_slab_Å": {"C1–Ni(s)": [1.96], "C1–Si(s)": [1.97, 1.97], "C2–Si(s)": [2.18]}, "own_bonds_Å": {"C2–H3": 1.09, "C2–H4": 1.09, "C2–H5": 1.11}, "bader_charge_e": -1.56, "bader_charges_e": {"C1": -1.34, "C2": -0.37, "H3": 0.05, "H4": 0.05, "H5": 0.04}, "work_function_eV": {"clean": 4.74, "with_it": 4.5}, "d_band_centre_of_the_bonded_atoms_when_clean_eV": -2.67, "largest_move_of_a_slab_atom_Å": 0.36, "wavenumbers_cm-1": "512i 87i 127 255 308 457 522 744 771 1185 1375 1378 2830 3002 3082", "structure_Å": "C1 0.00 0.00 0.85; C2 1.42 -0.81 2.12; H3 1.57 0.17 2.59; H4 0.63 -1.38 2.61; H5 2.36 -1.38 2.31; Ni(s) 0.28 -0.16 -1.08; Si(s) 0.20 1.85 0.20; Si(s) -1.50 -1.09 0.20; Si(s) 2.03 -1.17 0.06"}}, "doubts": ["Some of these results are doubtful; see the notes after them."], "notes_on_the_results": {"doubts": ["The top has a second imaginary mode, of 87i cm⁻¹, so a lower structure may lie near."]}, "run_times": ["a search for a fragment's poses with the learned potential PET-MAD (113 atoms): 195 s on 16 vCPUs (AMD EPYC).", "a search for a step's saddles with the learned potential PET-MAD (113 atoms): 1,753 s on 16 vCPUs (AMD EPYC).", "rev-vdW-DF2 search for a saddle and its ends in our DFT code, with the learned potential PET-MAD choosing the steps (113 atoms): 993 s on 16 vCPUs (AMD EPYC).", "rev-vdW-DF2 relaxation of a slab in our DFT code (108 atoms): 33 s on 16 vCPUs (AMD EPYC).", "rev-vdW-DF2 single point on a slab in our DFT code, with a search for lower electronic states, 3 runs (108 to 113 atoms): 26 to 475 s each on 16 vCPUs (AMD EPYC).", "r²SCAN+rVV10 single point on a slab in our DFT code, with a search for lower electronic states, 2 runs (108 to 113 atoms): 128 to 347 s each on 16 vCPUs (AMD EPYC, Intel Xeon).", "optB88-vdW single point on a slab in our DFT code, with a search for lower electronic states, 2 runs (108 to 113 atoms): 47 to 85 s each on 16 vCPUs (AMD EPYC).", "RPBE single point on a slab in our DFT code, with a search for lower electronic states, 2 runs (108 to 113 atoms): 45 to 72 s each on 16 vCPUs (AMD EPYC).", "searches for saddles and their ends with a learned potential, and not DFT (113 atoms): 23 s on one shared H100.", "rev-vdW-DF2 force constants of an adsorbate by finite differences in our DFT code (113 atoms): 784 s on 16 vCPUs (AMD EPYC)."]}